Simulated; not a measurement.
{"material": "amorphous Hf₆₄Al₃₆ oxynitride with 48% N", "family": "amorphous high-κ oxides", "design": {"base": "Al", "second": "Hf", "second_percent": 64, "third": null, "third_percent": 0, "fourth": null, "fourth_percent": 0, "nitrogen": 48}, "nominal_atomic_percent": {"Al": 14.59, "Hf": 25.93, "N": 28.55, "O": 30.93}, "method": "One cell of this glass, which learned potentials quenched from the melt and DFT then relaxed. One cell's values scatter about the glass's. Springs kept the hot anions from pairing. So fast a quench leaves more disorder than a real glass has, and the composition may really crystallise or unmix. VASP then calculated the cells in r²SCAN+rVV10 at one k-point, without spin. A cell counts as relaxed if no force is over 0.15 eV/Å. A learned potential proposes how the ions follow a strain or a field, and directions in which it slides are pinned. That can leave one cell's modulus a fifth too high. The moduli are Voigt's averages, an upper bound. Neighbours are counted within 1.32 times the cation's usual distance to its three nearest anions, and their means are over the cations. The mean bond length averages each kind of bond's median. The formation energy is from the elements' crystals and molecules, whose runs had their own cutoff and k-meshes, with no correction. The electrons' responses are plain r²SCAN's. The spectrum is of independent electrons on a finer mesh, with the empty bands raised by HSE06's shift. Tauc's line is fitted where α is 30,000 to 200,000 per cm, and no gap is given where it ends well below the cells' lowest transitions. The index is at 633 nm, from ε∞ in a finite field, with that spectrum's dispersion.", "check_against_measurements": {"summary": "Against measurements on dense films and bulk glasses of oxides and oxynitrides, this method's mean error, and its root-mean-square error in a change, were: density 1% low and 5% (45 cases); Young's modulus 18% low and 21% (29 cases); index 1% high and 3% (34 cases); dielectric constant κ 3% low and 37% (76 cases); Tauc gap 13% low and 23% (31 cases, and 1 with no value). Over amorphous materials of all sorts, they were 1% high and 2% for 50 bond lengths, and 1% high and 13% for 53 coordination numbers. No formation energy or thermal conductivity was compared.", "properties": {"density": {"bar": "met", "least_change_taken_as_resolved": "12%"}, "Young's modulus": {"bar": "missed, with an error in a change of 21% (23% among films), against a bar of 11% and 64% for predicting no change", "least_change_taken_as_resolved": "26%"}, "refractive index": {"bar": "missed, with an error in a change of 4.1% among films, against a bar of 3.5% and 19% for predicting no change", "least_change_taken_as_resolved": "7%"}, "dielectric constant κ": {"bar": "missed, with an error in a change of 37% (45% among films), against a bar of 15% and 90% for predicting no change", "least_change_taken_as_resolved": "57%"}, "Tauc gap": {"bar": "missed, with an error in a change of 23%, against a bar of 9% and 39% for predicting no change", "least_change_taken_as_resolved": "26%"}, "mean bond length": {"bar": "missed, with an error in a change of 2.7% among films, against a bar of 2% and 22% for predicting no change", "least_change_taken_as_resolved": "4%"}, "mean coordination number": {"bar": "missed, with an error in a change of 13% (15% among films), against a bar of 10% and 69% for predicting no change", "least_change_taken_as_resolved": "17%"}}}, "atoms_in_the_cell": {"Al": 15, "Hf": 26, "N": 29, "O": 31}, "density_g_per_cm3": 8.291, "youngs_modulus_gpa": 183.144, "mean_coordination": 5.39, "mean_bond_length_angstrom": 2.059, "formation_energy_ev_per_atom": -2.558, "static_dielectric_constant": 20.069, "refractive_index": 2.328, "tauc_gap_ev": 3.74, "bulk_modulus_gpa": 158.753, "shear_modulus_gpa": 70.024, "electronic_dielectric_constant": 5.148, "hse06_gap_between_levels_at_gamma_ev": 3.793, "failures": [], "structure_from_the_learned_potential": {"cubic_cell_side_angstrom": 10.61, "positions_angstrom": {"Al": [[9.831, 10.237, 2.297], [3.286, 1.965, 7.325], [3.957, 10.317, 8.732], [4.525, 0.391, 5.479], [4.918, 4.896, 8.958], [3.182, 6.134, 0.703], [1.702, 8.526, 1.882], [5.101, 4.004, 1.538], [8.885, 4.518, 4.829], [1.686, 0.11, 4.197], [4.027, 5.277, 5.745], [2.87, 7.179, 8.681], [5.38, 2.224, 9.47], [9.865, 10.462, 5.894], [10.479, 2.46, 4.129]], "Hf": [[6.532, 6.058, 4.62], [3.309, 3.059, 3.653], [0.285, 2.701, 1.28], [7.737, 4.526, 0.333], [7.198, 9.679, 3.863], [2.542, 7.999, 5.216], [6.084, 3.214, 6.289], [9.597, 7.643, 4.771], [0.63, 1.537, 7.368], [3.487, 0.853, 1.306], [1.99, 3.673, 9.385], [1.147, 0.082, 10.058], [4.63, 8.277, 2.478], [0.925, 5.046, 6.548], [7.177, 0.23, 6.861], [8.654, 2.326, 8.996], [1.657, 5.524, 2.961], [0.142, 7.932, 7.767], [6.579, 0.132, 0.841], [8.152, 5.966, 7.735], [5.872, 7.799, 10.009], [6.906, 2.321, 3.286], [5.576, 8.129, 6.942], [0.096, 6.224, 10.341], [7.975, 7.217, 1.999], [8.61, 9.373, 9.54]], "N": [[9.045, 1.14, 7.202], [7.269, 8.885, 0.545], [8.511, 6.074, 3.876], [1.978, 1.921, 0.324], [1.766, 3.193, 7.323], [4.349, 7.538, 0.688], [6.355, 1.475, 5.125], [9.83, 6.401, 6.549], [3.262, 5.523, 9.529], [4.411, 7.018, 5.536], [7.646, 0.617, 2.528], [9.209, 7.381, 9.098], [3.537, 4.926, 2.136], [6.947, 9.256, 8.231], [2.255, 0.532, 8.234], [2.407, 9.8, 0.772], [0.483, 1.052, 5.254], [1.406, 6.789, 1.286], [8.362, 4.371, 8.97], [4.18, 8.471, 8.506], [8.934, 8.739, 2.983], [5.721, 3.835, 10.347], [1.063, 3.559, 3.051], [3.068, 9.902, 5.103], [4.865, 0.612, 10.217], [6.367, 7.679, 3.287], [4.84, 2.37, 2.38], [8.379, 9.604, 5.496], [7.504, 4.543, 6.025]], "O": [[7.167, 7.14, 6.172], [2.505, 4.817, 5.021], [3.878, 2.834, 8.776], [6.785, 6.335, 0.479], [6.589, 2.2, 8.072], [9.23, 5.858, 1.057], [8.944, 2.9, 0.583], [0.042, 2.065, 9.291], [0.825, 9.558, 3.071], [10.343, 1.287, 2.646], [8.752, 3.045, 3.822], [0.359, 8.94, 5.938], [6.042, 6.354, 8.497], [7.845, 0.759, 10.001], [5.765, 9.622, 5.55], [1.349, 7.755, 9.388], [2.592, 1.233, 3.171], [0.832, 4.401, 0.31], [2.829, 7.794, 3.183], [0.666, 5.191, 8.58], [3.752, 2.135, 5.554], [5.139, 4.357, 4.645], [4.691, 0.602, 7.309], [2.027, 6.936, 7.032], [4.717, 4.522, 7.185], [10.385, 3.84, 5.459], [10.394, 9.84, 8.497], [10.065, 10.05, 0.525], [5.094, 10.174, 2.319], [0.828, 6.781, 4.388], [6.744, 4.243, 2.276]]}}, "structure_relaxed_by_dft": {"cubic_cell_side_angstrom": 10.6, "positions_angstrom": {"Al": [[9.741, 10.267, 2.291], [3.288, 1.953, 7.311], [3.973, 10.307, 8.719], [4.546, 0.4, 5.437], [4.931, 4.904, 8.947], [3.198, 6.163, 0.736], [1.656, 8.512, 1.905], [5.098, 4.012, 1.532], [8.868, 4.507, 4.801], [1.675, 0.12, 4.151], [4.009, 5.283, 5.742], [2.866, 7.168, 8.682], [5.386, 2.214, 9.447], [9.863, 10.451, 5.894], [10.489, 2.456, 4.133]], "Hf": [[6.505, 6.037, 4.596], [3.308, 3.09, 3.644], [0.288, 2.696, 1.272], [7.737, 4.535, 0.336], [7.168, 9.685, 3.852], [2.483, 7.999, 5.209], [6.044, 3.189, 6.255], [9.548, 7.652, 4.774], [0.639, 1.495, 7.392], [3.509, 0.876, 1.324], [2.008, 3.667, 9.375], [1.166, 0.049, 10.075], [4.566, 8.304, 2.602], [0.921, 5.033, 6.524], [7.165, 0.223, 6.858], [8.653, 2.329, 8.991], [1.632, 5.53, 2.954], [0.16, 7.916, 7.761], [6.589, 0.138, 0.837], [8.14, 5.984, 7.734], [5.834, 7.798, 10.031], [6.927, 2.326, 3.252], [5.565, 8.105, 6.94], [0.099, 6.2, 10.323], [7.955, 7.206, 2.0], [8.606, 9.382, 9.503]], "N": [[9.046, 1.119, 7.209], [7.269, 8.888, 0.515], [8.498, 6.072, 3.857], [1.99, 1.909, 0.319], [1.762, 3.178, 7.317], [4.356, 7.579, 0.791], [6.337, 1.443, 5.066], [9.819, 6.4, 6.559], [3.288, 5.541, 9.554], [4.397, 7.032, 5.497], [7.721, 0.612, 2.502], [9.198, 7.378, 9.088], [3.524, 4.907, 2.131], [6.943, 9.245, 8.204], [2.279, 0.519, 8.241], [2.41, 9.804, 0.844], [0.499, 1.048, 5.26], [1.394, 6.787, 1.27], [8.347, 4.375, 8.96], [4.173, 8.457, 8.518], [8.896, 8.728, 2.964], [5.72, 3.823, 10.335], [1.075, 3.549, 3.058], [3.114, 9.872, 4.993], [4.876, 0.595, 10.206], [6.35, 7.686, 3.297], [4.861, 2.37, 2.361], [8.386, 9.579, 5.483], [7.468, 4.512, 5.98]], "O": [[7.156, 7.115, 6.158], [2.493, 4.811, 5.015], [3.875, 2.823, 8.768], [6.766, 6.335, 0.464], [6.59, 2.203, 8.036], [9.22, 5.853, 1.056], [8.919, 2.893, 0.584], [0.051, 2.076, 9.298], [0.78, 9.532, 3.095], [10.387, 1.283, 2.655], [8.761, 3.03, 3.796], [0.387, 8.931, 5.94], [6.03, 6.37, 8.474], [7.824, 0.767, 9.973], [5.775, 9.606, 5.555], [1.351, 7.751, 9.392], [2.611, 1.255, 3.173], [0.854, 4.393, 0.332], [2.748, 7.688, 3.196], [0.691, 5.186, 8.575], [3.768, 2.145, 5.55], [5.1, 4.354, 4.637], [4.695, 0.594, 7.28], [2.032, 6.921, 7.034], [4.705, 4.53, 7.177], [10.36, 3.835, 5.455], [10.412, 9.838, 8.478], [10.05, 10.064, 0.515], [5.151, 10.174, 2.37], [0.787, 6.746, 4.418], [6.739, 4.27, 2.279]]}}, "run_times": ["melt and quench on the learned potential PET-MAD-S 1.6 (with VASP's single points, to correct its pressure), 5 runs (99 to 101 atoms): 5,675 to 7,960 s each on 4 vCPUs (AMD EPYC).", "r²SCAN+rVV10 relaxation in VASP, 6 runs (99 to 101 atoms): 381 to 1,025 s each on 16 vCPUs (AMD EPYC, Intel Xeon).", "r²SCAN response to a field in VASP, 4 runs (99 to 101 atoms): 874 to 1,626 s each on 16 vCPUs (AMD EPYC, Intel Xeon).", "r²SCAN+rVV10 force constants in VASP, 4 runs (99 to 101 atoms): 406 to 815 s each on 16 vCPUs (AMD EPYC, Intel Xeon).", "r²SCAN+rVV10 elastic constants in VASP, 6 runs (99 to 101 atoms): 728 to 1,077 s each on 16 vCPUs (AMD EPYC, Intel Xeon).", "HSE06 levels in VASP, 4 runs (99 to 101 atoms): 244 to 270 s each on 16 vCPUs (AMD EPYC, Intel Xeon).", "r²SCAN optical spectrum in VASP, 4 runs (99 to 101 atoms): 727 to 981 s each on 16 vCPUs (AMD EPYC).", "melt and quench on the learned potential PET-MAD-S 1.6 (99 atoms): 4,198 s on 4 vCPUs (Intel Xeon)."]}